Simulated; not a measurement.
{"formula": "Ta2Pd9Ga", "space_group": "P4/mmm", "property": "orbital make-up of the electronic states", "method": {"name": "r²SCAN, with Löwdin's projections of the states", "program": "our DFT code", "known_error": "In our tests on 61 crystals, our DFT code and VASP agreed within 0.05 eV on a centre and 1 point on a share nine times in ten, but another choice of orbitals often changes a share by 10 to 60% of itself, and typically moves a centre by 0.1 eV, or by 0.3 for an early metal's d and 0.7 for a metal's p."}, "notes": ["Our DFT code projects the states on free atoms' orbitals, made orthogonal by Löwdin's method, and our own script averages over energy, so counts and shares are approximate.", "A shell's centre is the mean energy of the middle 80% of its filled states, over all its element's atoms, and its marks are the means around their 10% and 90% points. Its count includes its share of the bonds, so a formally empty shell has one too.", "Energies are from the Fermi level, and states are counted down to −12 eV, or −17 for Ta 5d, Ga 4s and Ga 4p. A shell may have gaps between its marks, so its centre is a mean and needn't be a level. Weight in a distant band can pull a mark far out, and the centre too.", "Densities of states are of both spins, and are converged to about 5%, except beside narrow peaks and in dips. Those at the Fermi level are averaged over about 0.1 eV, so beside a steep edge they take in its tail.", "The rest of the states lies in shells that aren't named, such as most elements' outer s, or in no orbital, as between the atoms. Most metals' empty p shells aren't projected on, so their neighbours' counts and shares take in part of that weight.", "These states are calculated without spin–orbit coupling, which would split Ta 5d."], "values": {"filled_shells": {"Ta 5d": {"electrons_per_atom": 3.6, "centre_eV": -4.09, "lower_mark_eV": -6.3, "upper_mark_eV": -1.1}, "Pd 4d": {"electrons_per_atom": 9.2, "centre_eV": -4.01, "lower_mark_eV": -6.0, "upper_mark_eV": -2.0}, "Ga 4s": {"electrons_per_atom": 1.3, "centre_eV": -6.89, "lower_mark_eV": -9.0, "upper_mark_eV": -1.9}, "Ga 4p": {"electrons_per_atom": 2.1, "centre_eV": -4.13, "lower_mark_eV": -6.5, "upper_mark_eV": -0.7}}, "states_at_the_fermi_level_per_eV_per_atom": 0.61, "mean_states_per_eV_per_atom_in_ranges_from_the_fermi_level": {"−1.5 to 0 eV": 0.33, "−0.3 to 0 eV": 0.28, "0 to 0.3 eV": 1.05, "0 to 1.5 eV": 0.9}, "shares_at_the_fermi_level_percent": {"Ta 5d": 47, "Pd 4d": 31, "Ga 4p": 11, "the rest": 12}, "states_at_the_fermi_level_per_eV_per_atom_of_its_element": {"Ta 5d": 1.73, "Pd 4d": 0.25, "Ga 4s": 0.018, "Ga 4p": 0.79}}, "structure": {"cell": {"a": 3.918, "c": 11.768}, "sites": [["Ta", "2g", 0, 0, 0.3269], ["Pd", "1c", 0.5, 0.5, 0], ["Pd", "2e", 0, 0.5, 0.5], ["Pd", "2h", 0.5, 0.5, 0.3355], ["Pd", "4i", 0, 0.5, 0.1694], ["Ga", "1a", 0, 0, 0]], "relaxed_in": "r²SCAN", "starting_structure": "a calculated one from the Alexandria database"}, "ground_state": {"method": "r²SCAN", "program": "our DFT code", "energy_above_hull_meV_per_atom": 46, "magnetic_order": "none"}, "notes_on_the_results": {"notes": ["Within 1.5 eV of the Fermi level the density of states, per eV and atom and averaged over about 0.1 eV, is highest (1.35) at +0.70 eV. It stays above half of that from +0.03 to +0.93 eV. Within 1.5 eV of the Fermi level it is lowest (0.069) at −0.60 eV."]}, "run_times": {"this_property": ["Our DFT code, r²SCAN single point with density of states (12 atoms, 243 k-points, 1,734-point k-mesh for the density of states): 29 s on 16 vCPUs (Intel Xeon)."]}}